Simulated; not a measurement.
{"formula": "RbMnSbCl6", "space_group": "P312", "property": "band gap", "method": {"name": "HSE06, without phonons or spin–orbit coupling, but for the values that name the coupling", "program": "dft"}, "notes": ["Whether the gap is direct is judged in the zone of the magnetic cell, which is twice as large as the crystal's primitive cell and folds its bands.", "Excitations within a partly filled d shell can absorb light far below this gap.", "That is with the moments along c, and is only an estimate, since a magnet's band edges may be other states in the two methods.", "The remaining notes are on the crystal's structure and ground state.", "r²SCAN+U+rVV10 can choose the wrong magnetic order, or give one to a crystal that really has none."], "caution": "The crystal's structure or ground state is in some doubt; see the notes after the results.", "structure": {"cell": {"a": 6.77, "c": 7.025}, "sites": [["Rb", "1a", 0, 0, 0], ["Mn", "1d", "1/3", "2/3", 0.5], ["Sb", "1f", "2/3", "1/3", 0.5], ["Cl", "6l", 0.0132, 0.3792, 0.7118]], "relaxed_in": "r²SCAN+U+rVV10 (U = 1.7 eV on Mn)", "starting_structure": "a calculated one from the Alexandria database"}, "values": {"band_gap_eV": 4.33, "gap_type": "indirect, but nearly direct", "least_direct_gap_eV": 4.34, "band_gap_with_spin_orbit_eV": 4.02, "sizes_of_the_largest_moments_within_atomic_spheres_μB": {"Mn": 4.51}}, "ground_state": {"method": "r²SCAN+U+rVV10", "program": "dft", "energy_above_hull_meV_per_atom": 43, "band_gap_eV": 3.75, "band_gap_with_spin_orbit_eV": 3.44, "magnetic_order": "antiferromagnetic", "kind_of_order_is_decided_in_this_method": false}, "notes_on_the_results": {"notes": ["The gap with spin–orbit coupling is HSE06's, less the 0.31 eV that the coupling takes from the gap in r²SCAN+U+rVV10 on this structure.", "The remaining notes are on the crystal's structure and ground state.", "The magnetic order is undecided, since the lowest states are too close to rank with confidence.", "The gap depends on the order: in r²SCAN+U+rVV10 and on the same k-points, another state, with a net moment of 5.0 μB per formula unit, has a gap that is 0.06 eV narrower."], "on_the_method": {"known_error": "We have no test on such salts of divalent manganese, and in our tests on ten ionic halides without moments, to which it gave 4 to 6 eV, HSE06 was 1.1 to 2.6 eV narrower than the measured band gap."}}, "run_times": {"this_property": ["HSE06 single point with band energies (18 atoms, 12 k-points, bands at 6 k-points, spin-polarised): 3.4 min on 16 vCPUs (AMD EPYC)."]}}